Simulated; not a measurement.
{"material": "amorphous Si₅₈Al₄₂ oxide", "family": "silicate glasses and oxynitrides", "design": {"base": "Si", "second": "Al", "second_percent": 42, "third": null, "third_percent": 0, "fourth": null, "fourth_percent": 0, "nitrogen": 0}, "nominal_atomic_percent": {"Al": 15.05, "O": 64.16, "Si": 20.79}, "method": "One cell of this glass, which learned potentials quenched from the melt and DFT then relaxed. One cell's values scatter about the glass's. Springs kept the hot anions from pairing. So fast a quench leaves more disorder than a real glass has, and the composition may really crystallise or unmix. VASP then calculated the cells in r²SCAN+rVV10 at one k-point, without spin. A cell counts as relaxed if no force is over 0.15 eV/Å. A learned potential proposes how the ions follow a strain or a field, and directions in which it slides are pinned. That can leave one cell's modulus a fifth too high. The moduli are Voigt's averages, an upper bound. Neighbours are counted within 1.32 times the cation's usual distance to its three nearest anions, and their means are over the cations. The mean bond length averages each kind of bond's median. The formation energy is from the elements' crystals and molecules, whose runs had their own cutoff and k-meshes, with no correction. The electrons' responses are plain r²SCAN's. The spectrum is of independent electrons on a finer mesh, with the empty bands raised by HSE06's shift. Tauc's line is fitted where α is 30,000 to 200,000 per cm, and no gap is given where it ends well below the cells' lowest transitions. The index is at 633 nm, from ε∞ in a finite field, with that spectrum's dispersion.", "check_against_measurements": {"summary": "Against measurements on dense films and bulk glasses of oxides and oxynitrides, this method's mean error, and its root-mean-square error in a change, were: density 1% low and 5% (45 cases); Young's modulus 18% low and 21% (29 cases); index 1% high and 3% (34 cases); dielectric constant κ 3% low and 37% (76 cases); Tauc gap 13% low and 23% (31 cases, and 1 with no value). Over amorphous materials of all sorts, they were 1% high and 2% for 50 bond lengths, and 1% high and 13% for 53 coordination numbers. No formation energy or thermal conductivity was compared.", "properties": {"density": {"bar": "met", "least_change_taken_as_resolved": "12%"}, "Young's modulus": {"bar": "missed, with an error in a change of 21% (23% among films), against a bar of 11% and 64% for predicting no change", "least_change_taken_as_resolved": "26%"}, "refractive index": {"bar": "missed, with an error in a change of 4.1% among films, against a bar of 3.5% and 19% for predicting no change", "least_change_taken_as_resolved": "7%"}, "dielectric constant κ": {"bar": "missed, with an error in a change of 37% (45% among films), against a bar of 15% and 90% for predicting no change", "least_change_taken_as_resolved": "57%"}, "Tauc gap": {"bar": "missed, with an error in a change of 23%, against a bar of 9% and 39% for predicting no change", "least_change_taken_as_resolved": "26%"}, "mean bond length": {"bar": "missed, with an error in a change of 2.7% among films, against a bar of 2% and 22% for predicting no change", "least_change_taken_as_resolved": "4%"}, "mean coordination number": {"bar": "missed, with an error in a change of 13% (15% among films), against a bar of 10% and 69% for predicting no change", "least_change_taken_as_resolved": "17%"}}}, "atoms_in_the_cell": {"Al": 16, "O": 66, "Si": 21}, "density_g_per_cm3": 2.404, "youngs_modulus_gpa": 82.199, "mean_coordination": 4.135, "mean_bond_length_angstrom": 1.687, "formation_energy_ev_per_atom": -3.03, "static_dielectric_constant": 5.206, "refractive_index": 1.515, "tauc_gap_ev": 6.601, "bulk_modulus_gpa": 53.64, "shear_modulus_gpa": 33.022, "electronic_dielectric_constant": 2.267, "hse06_gap_between_levels_at_gamma_ev": 5.812, "failures": [], "structure_from_the_learned_potential": {"cubic_cell_side_angstrom": 11.295, "positions_angstrom": {"Al": [[9.582, 3.862, 9.838], [9.193, 10.405, 10.037], [6.583, 8.93, 6.339], [10.508, 8.042, 9.88], [0.924, 10.121, 4.84], [2.739, 6.887, 9.723], [4.912, 0.371, 2.143], [9.214, 3.385, 5.16], [10.823, 0.11, 7.381], [6.974, 1.961, 2.427], [2.255, 1.382, 0.916], [7.185, 8.595, 10.057], [4.897, 2.537, 11.218], [2.668, 9.776, 2.103], [1.759, 0.992, 3.551], [6.989, 4.539, 4.315]], "O": [[2.291, 1.528, 5.152], [3.699, 7.109, 4.307], [6.427, 9.452, 4.706], [1.854, 6.509, 8.257], [8.913, 8.656, 10.359], [6.371, 0.356, 3.188], [4.895, 0.093, 9.333], [10.569, 3.699, 6.109], [8.076, 3.632, 8.461], [0.039, 9.539, 10.368], [9.367, 5.879, 1.661], [7.659, 3.96, 5.951], [8.188, 8.436, 6.632], [6.472, 3.255, 3.374], [10.034, 11.291, 8.844], [8.968, 11.229, 0.234], [5.967, 8.538, 11.251], [2.455, 8.483, 10.426], [3.677, 5.571, 6.426], [7.329, 10.321, 9.531], [10.695, 4.21, 0.122], [10.031, 6.907, 5.71], [10.992, 6.836, 10.998], [2.506, 5.682, 10.933], [8.716, 10.634, 3.722], [0.972, 1.728, 2.16], [0.543, 1.709, 7.247], [2.131, 10.917, 9.454], [5.96, 2.865, 9.93], [3.351, 1.569, 10.683], [5.739, 1.529, 1.106], [5.884, 5.745, 4.753], [5.957, 10.259, 7.242], [1.204, 10.821, 6.533], [10.786, 1.862, 0.349], [6.96, 9.28, 2.211], [10.843, 3.569, 8.753], [8.847, 4.692, 3.939], [6.116, 5.276, 7.722], [2.428, 8.1, 2.218], [1.669, 4.067, 7.204], [8.5, 2.107, 1.672], [4.35, 6.759, 9.108], [0.53, 8.512, 4.759], [7.077, 1.204, 8.264], [1.953, 10.693, 0.695], [5.325, 7.515, 6.576], [4.27, 3.911, 0.662], [8.665, 5.934, 7.518], [2.968, 5.503, 2.239], [10.899, 3.834, 2.587], [1.783, 3.396, 0.778], [4.945, 7.373, 2.064], [9.101, 1.828, 4.47], [8.601, 2.332, 10.347], [11.119, 6.227, 3.547], [6.753, 7.657, 8.703], [10.339, 7.882, 8.168], [3.093, 1.228, 7.77], [2.18, 10.515, 3.636], [9.725, 11.134, 6.108], [3.33, 1.082, 2.321], [8.856, 5.376, 10.348], [4.488, 9.972, 1.779], [1.283, 6.169, 5.693], [11.265, 0.187, 4.132]], "Si": [[3.473, 6.983, 2.688], [6.299, 11.083, 8.531], [0.18, 3.089, 1.25], [5.629, 8.706, 1.481], [4.625, 6.437, 5.439], [2.9, 4.709, 0.801], [7.173, 10.197, 3.534], [9.218, 1.468, 0.413], [5.567, 6.766, 8.147], [1.607, 9.814, 10.555], [7.308, 2.427, 9.262], [3.378, 0.614, 9.27], [1.954, 1.036, 6.624], [9.676, 0.334, 4.587], [9.296, 7.381, 7.06], [10.067, 5.193, 2.939], [2.119, 5.633, 6.958], [0.13, 6.986, 4.948], [9.971, 5.721, 0.165], [0.222, 3.385, 7.347], [7.602, 4.785, 7.384]]}}, "structure_relaxed_by_dft": {"cubic_cell_side_angstrom": 11.28, "positions_angstrom": {"Al": [[9.564, 3.853, 9.827], [9.208, 10.385, 10.03], [6.559, 8.914, 6.329], [10.496, 8.024, 9.869], [0.946, 10.111, 4.839], [2.72, 6.873, 9.706], [4.909, 0.38, 2.139], [9.197, 3.373, 5.148], [10.825, 0.104, 7.379], [6.971, 1.965, 2.42], [2.244, 1.392, 0.909], [7.181, 8.589, 10.047], [4.891, 2.545, 11.203], [2.662, 9.77, 2.098], [1.775, 1.001, 3.545], [6.976, 4.536, 4.312]], "O": [[2.286, 1.548, 5.144], [3.689, 7.118, 4.305], [6.405, 9.449, 4.701], [1.842, 6.494, 8.237], [8.906, 8.637, 10.35], [6.375, 0.356, 3.169], [4.89, 0.086, 9.336], [10.548, 3.692, 6.104], [8.076, 3.622, 8.45], [0.024, 9.535, 10.351], [9.34, 5.874, 1.656], [7.64, 3.944, 5.94], [8.163, 8.414, 6.614], [6.459, 3.256, 3.364], [10.03, 0.013, 8.842], [8.946, 11.203, 0.24], [5.95, 8.543, 11.227], [2.436, 8.471, 10.396], [3.672, 5.556, 6.41], [7.331, 10.307, 9.519], [10.669, 4.195, 0.128], [10.019, 6.906, 5.691], [10.988, 6.822, 10.986], [2.489, 5.686, 10.928], [8.716, 10.599, 3.718], [0.966, 1.733, 2.17], [0.544, 1.707, 7.244], [2.127, 10.906, 9.436], [5.958, 2.863, 9.919], [3.345, 1.576, 10.671], [5.734, 1.537, 1.103], [5.886, 5.756, 4.746], [5.934, 10.231, 7.244], [1.217, 10.812, 6.531], [10.781, 1.851, 0.342], [6.954, 9.248, 2.213], [10.833, 3.57, 8.749], [8.826, 4.693, 3.942], [6.109, 5.263, 7.72], [2.415, 8.095, 2.204], [1.675, 4.047, 7.19], [8.496, 2.109, 1.668], [4.33, 6.741, 9.091], [0.558, 8.5, 4.755], [7.063, 1.199, 8.244], [1.947, 10.683, 0.689], [5.316, 7.502, 6.575], [4.268, 3.923, 0.655], [8.66, 5.914, 7.495], [2.954, 5.493, 2.251], [10.871, 3.831, 2.594], [1.781, 3.393, 0.782], [4.93, 7.361, 2.057], [9.089, 1.814, 4.463], [8.597, 2.321, 10.33], [11.1, 6.231, 3.527], [6.747, 7.645, 8.7], [10.32, 7.864, 8.158], [3.097, 1.244, 7.767], [2.197, 10.507, 3.633], [9.727, 11.104, 6.108], [3.325, 1.087, 2.312], [8.842, 5.372, 10.328], [4.481, 9.966, 1.775], [1.275, 6.136, 5.673], [11.261, 0.179, 4.126]], "Si": [[3.456, 6.978, 2.686], [6.291, 11.062, 8.526], [0.175, 3.078, 1.263], [5.616, 8.698, 1.476], [4.616, 6.434, 5.432], [2.89, 4.706, 0.804], [7.169, 10.18, 3.529], [9.212, 1.458, 0.412], [5.56, 6.753, 8.147], [1.597, 9.807, 10.537], [7.304, 2.418, 9.248], [3.376, 0.621, 9.262], [1.962, 1.049, 6.616], [9.673, 0.321, 4.585], [9.28, 7.366, 7.043], [10.042, 5.192, 2.937], [2.114, 5.614, 6.94], [0.136, 6.979, 4.932], [9.957, 5.711, 0.165], [0.22, 3.377, 7.34], [7.592, 4.768, 7.372]]}}, "run_times": ["melt and quench on the learned potential PET-MAD-S 1.6 (with VASP's single points, to correct its pressure), 6 runs (98 to 103 atoms): 3,547 to 4,062 s each on 4 vCPUs (Intel Xeon).", "r²SCAN+rVV10 relaxation in VASP, 6 runs (98 to 103 atoms): 172 to 401 s each on 16 vCPUs (AMD EPYC, Intel Xeon).", "r²SCAN response to a field in VASP, 4 runs (98 to 103 atoms): 856 to 1,540 s each on 16 vCPUs (AMD EPYC).", "r²SCAN+rVV10 force constants in VASP, 4 runs (98 to 103 atoms): 443 to 659 s each on 16 vCPUs (AMD EPYC).", "r²SCAN+rVV10 elastic constants in VASP, 6 runs (98 to 103 atoms): 462 to 969 s each on 16 vCPUs (AMD EPYC, Intel Xeon).", "HSE06 levels in VASP, 4 runs (98 to 103 atoms): 60 to 290 s each on 16 vCPUs (AMD EPYC, Intel Xeon).", "r²SCAN optical spectrum in VASP, 4 runs (98 to 103 atoms): 376 to 1,149 s each on 16 vCPUs (AMD EPYC, Intel Xeon).", "r²SCAN response to a field in VASP (again, by damped steps, as the Born charges had missed their sum rule), 2 runs (98 to 103 atoms): 1,344 to 1,380 s each on 16 vCPUs (AMD EPYC, Intel Xeon)."]}